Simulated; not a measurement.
{"formula": "KBiMgBr6", "space_group": "P312", "property": "refractive index and optical absorption", "method": {"name": "r²SCAN+rVV10 by independent particles, moved to HSE06's gap, without excitons, local fields, phonons or spin–orbit coupling", "program": "dft", "known_error": "In our tests on 54 crystals with direct gaps over 1.2 eV, it missed the refractive index measured below the gap by 3% on average, while Abbe numbers were about a quarter too high, and absorption near the edge was often only half the measured."}, "notes": ["The onsets share the error of HSE06's gap. In our tests on 56 compounds of Tl, Pb or Bi, HSE06 without spin–orbit coupling missed the measured gap by 0.5 eV on average, and was usually too wide.", "Coordinates of k are in the reciprocal axes of the conventional cell.", "The remaining notes are on the crystal's structure and ground state.", "Without spin–orbit coupling, the gap in r²SCAN+rVV10 of a compound of Pb, Bi or Po can be far wider than the real one, as it is in PbTe and Bi₂Te₃.", "With spin–orbit coupling a gap in r²SCAN+rVV10 is usually too narrow, so it needn't be nearer the real one than the gap without."], "caution": "Some of these results are doubtful; see the notes after them.", "values": {"refractive_index_at_long_wavelengths": 1.96, "electronic_permittivity": 3.83, "refractive_index_at_589_nm": 2.04, "refractive_index_at_589_nm_by_polarisation": {"across c": 2.06, "along c": 1.99}, "birefringence_at_long_wavelengths": 0.052, "birefringence_at_589_nm": 0.062, "abbe_number": 17, "onset_of_direct_absorption_at_1_per_μm_eV": 4.31, "onset_above_band_gap_eV": 0.02, "onset_of_direct_absorption_at_10_per_μm_eV": 4.41, "direct_absorption_at_589_nm_per_μm": 0, "efficiency_of_an_ideal_solar_cell_0.5_μm_thick_by_direct_absorption_percent": 0.0}, "structure": {"cell": {"a": 7.152, "c": 6.896}, "sites": [["K", "1a", 0, 0, 0], ["Bi", "1d", "1/3", "2/3", 0.5], ["Mg", "1f", "2/3", "1/3", 0.5], ["Br", "6l", 0.3781, 0.02, 0.2693]], "relaxed_in": "r²SCAN+rVV10", "starting_structure": "a calculated one from the Alexandria database"}, "ground_state": {"method": "r²SCAN+rVV10", "program": "dft", "energy_above_hull_meV_per_atom": 21, "magnetic_order": "none"}, "notes_on_the_results": {"notes": ["Every transition is moved up by 0.48 eV, which makes the least direct gap 4.31 eV, as in HSE06. That is also its band gap, to within 0.02 eV.", "The transition across r²SCAN+rVV10's least direct gap, at a point near k = (0.67, −0.33, 0.22), is allowed: its Kane energy 2|p|²/m is 1.63 eV, as a mean over polarisations (2.5 across c and 0.00 along c).", "The polarisations' onsets lie close together: their spread, from where one reaches 1 per μm to where all do, is 0.06 eV.", "Up to 11 eV, the mean ε₂, smoothed by 0.1 eV, has peaks of 7.2 at 4.9 eV, 7.6 at 5.5 eV and 4.3 at 9.6 eV.", "Spin–orbit coupling, which is left out, narrows the least direct gap by 1.21 eV, and may move the onsets by as much. A solar cell's efficiency could be far from this one."]}, "run_times": {"this_property": ["HSE06 single point with band energies (9 atoms, 3×3×3 k-mesh, bands at 8 k-points): 45 s on 16 vCPUs (Intel Xeon).", "r²SCAN+rVV10 single point with independent-particle optics (9 atoms, 4×4×4 k-mesh, 91 bands, k·p interpolation between the k-points): 73 s on 4 vCPUs (Intel Xeon).", "r²SCAN+rVV10 single point with independent-particle optics (9 atoms, 4×4×4 k-mesh, 1 k-point for the optics, 25 empty bands): 36 s on 4 vCPUs (Intel Xeon).", "Together these used 19 vCPU-minutes."]}}